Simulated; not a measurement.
{"formula": "BaBiAlO4", "space_group": "P2_1/m", "property": "phonon spectrum", "method": {"name": "harmonic phonons by finite displacements in r²SCAN", "program": "The DFT code for the forces and phonopy 4.13 for the interpolation, with our own scripts for the force constants and sums", "known_error": "In our tests of r²SCAN on insulators without moments, the highest optical frequency at Γ, without any longitudinal shift, was typically 1.3% from the measured one (91 crystals) and the entropy at 298 K 1.2% (62), with nine in ten within about 6 and 4%, but one soft polar mode was 30% too low."}, "notes": ["The force constants are from frozen waves at 8 distinct wavevectors, on a superlattice that is at least 11 Å across.", "The LO–TO splitting is from Born charges and ε∞ found by perturbation theory with r²SCAN.", "The optical frequencies at Γ are without the shift of the longitudinal modes.", "The sums over the modes are given whether or not the crystal survives to each temperature, and leave out anharmonicity and thermal expansion.", "An instability between the calculated wavevectors could be missed, as could a weak one to a uniform strain.", "The Debye temperature is that of a Debye spectrum with the same mean frequency, and can lie far from the usual one, which rests on the sound waves.", "The dispersion's lines are in the reciprocal axes of the conventional cell, and run from Γ up to the wave that doubles the primitive cell. A point with * is interpolated, which is least sure for the lowest branches, and can make a real mode imaginary. At ζ = 0 the longitudinal modes have their shift for that direction.", "Wavevectors q are in the reciprocal axes of the conventional cell.", "The vibrations are calculated without spin–orbit coupling, which can shift them with such heavy atoms.", "The remaining notes are on the crystal's structure and ground state.", "With spin–orbit coupling a gap in r²SCAN is usually too narrow, so it needn't be nearer the real one than the gap without."], "structure": {"cell": {"a": 6.284, "b": 5.793, "c": 7.434, "beta": 114.85}, "sites": [["Ba", "2e", 0.2033, 0.25, 0.4664], ["Bi", "2e", 0.3012, 0.25, 0.0318], ["Al", "2e", 0.7785, 0.25, 0.799], ["O", "2e", 0.952, 0.25, 0.6673], ["O", "2e", 0.9771, 0.25, 0.0538], ["O", "4f", 0.4129, 0.5097, 0.2548]], "relaxed_in": "r²SCAN", "starting_structure": "a calculated one from the Alexandria database"}, "values": {"has_imaginary_modes": false, "highest_frequency_cm-1": 827, "optical_frequencies_at_gamma_cm-1": [46, 50, 76, 77, 88, 92, 92, 124, 127, 144, 146, 156, 159, 164, 192, 220, 225, 229, 240, 313, 314, 349, 353, 367, 408, 420, 450, 483, 494, 541, 551, 677, 679, 683, 697, 713, 714, 760, 770], "highest_longitudinal_frequency_at_gamma_cm-1": 827, "frequencies_at_zone_boundary_cm-1": {"q = (0, 0, 1/2)": [25, 38, 40, 42, 49, 72, 80, 87, 94, 99, 127, 133, 133, 133, 177, 177, 184, 199, 217, 234, 240, 242, 305, 324, 350, 359, 390, 406, 432, 441, 483, 493, 551, 567, 677, 679, 684, 703, 716, 740, 768, 775], "q = (1/2, 0, 1/2)": [27, 33, 40, 53, 61, 66, 77, 84, 98, 105, 117, 130, 133, 134, 156, 164, 175, 199, 206, 225, 242, 262, 314, 318, 338, 352, 374, 408, 424, 446, 494, 500, 552, 556, 677, 679, 687, 696, 717, 725, 766, 804], "q = (1/2, 0, 0)": [29, 38, 40, 56, 58, 60, 66, 79, 96, 104, 120, 126, 134, 155, 156, 164, 171, 188, 223, 233, 239, 243, 305, 319, 352, 362, 366, 405, 428, 445, 493, 509, 548, 562, 677, 679, 689, 705, 713, 716, 771, 799], "q = (0, 1/2, 1/2)": [45, 45, 59, 59, 65, 65, 88, 88, 95, 95, 124, 124, 135, 135, 174, 174, 199, 199, 231, 231, 274, 274, 302, 302, 352, 352, 386, 386, 457, 457, 498, 498, 533, 533, 691, 691, 698, 698, 742, 742, 758, 758], "q = (1/2, 1/2, 0)": [48, 48, 52, 52, 67, 67, 71, 71, 99, 99, 116, 116, 156, 156, 170, 170, 189, 189, 236, 236, 265, 265, 303, 303, 341, 341, 390, 390, 454, 454, 512, 512, 526, 526, 689, 689, 699, 699, 732, 732, 772, 772], "q = (0, 1/2, 0)": [50, 50, 52, 52, 57, 57, 86, 86, 89, 89, 124, 124, 148, 148, 176, 176, 185, 185, 239, 239, 263, 263, 299, 299, 344, 344, 391, 391, 457, 457, 510, 510, 528, 528, 687, 687, 699, 699, 740, 740, 767, 767], "q = (1/2, 1/2, 1/2)": [51, 51, 56, 56, 70, 70, 77, 77, 99, 99, 125, 125, 137, 137, 167, 167, 194, 194, 230, 230, 272, 272, 301, 301, 337, 337, 390, 390, 452, 452, 515, 515, 529, 529, 688, 688, 701, 701, 738, 738, 765, 765]}, "dispersion_cm-1": {"(ζ, 0, 0)": {"ζ = 0": [0, 0, 0, 46, 50, 76, 77, 88, 92, 94, 124, 127, 146, 156, 159, 164, 170, 192, 220, 229, 240, 250, 313, 317, 349, 357, 367, 408, 420, 450, 483, 534, 551, 553, 677, 679, 683, 704, 714, 717, 760, 807], "ζ = 1/4*": [22, 26, 42, 45, 50, 71, 72, 82, 88, 103, 123, 124, 141, 155, 157, 161, 175, 190, 219, 231, 241, 248, 305, 322, 350, 358, 367, 407, 424, 448, 488, 520, 548, 560, 677, 679, 686, 705, 714, 716, 765, 804], "ζ = 1/2": [29, 38, 40, 56, 58, 60, 66, 79, 96, 104, 120, 126, 134, 155, 156, 164, 171, 188, 223, 233, 239, 243, 305, 319, 352, 362, 366, 405, 428, 445, 493, 509, 548, 562, 677, 679, 689, 705, 713, 716, 771, 799]}, "(0, ζ, 0)": {"ζ = 0": [0, 0, 0, 46, 57, 76, 77, 88, 92, 92, 124, 144, 146, 148, 156, 164, 192, 198, 220, 225, 230, 240, 313, 314, 353, 367, 369, 408, 450, 456, 483, 494, 541, 551, 677, 683, 697, 713, 714, 760, 766, 770], "ζ = 1/4*": [22, 28, 52, 53, 58, 73, 81, 84, 89, 91, 119, 138, 142, 158, 162, 166, 186, 204, 215, 236, 245, 254, 308, 308, 348, 355, 375, 406, 450, 460, 491, 504, 534, 543, 682, 684, 696, 710, 722, 754, 767, 769], "ζ = 1/2": [50, 50, 52, 52, 57, 57, 86, 86, 89, 89, 124, 124, 148, 148, 176, 176, 185, 185, 239, 239, 263, 263, 299, 299, 344, 344, 391, 391, 457, 457, 510, 510, 528, 528, 687, 687, 699, 699, 740, 740, 767, 767]}, "(0, 0, ζ)": {"ζ = 0": [0, 0, 0, 46, 50, 76, 77, 88, 92, 93, 124, 127, 146, 156, 159, 164, 192, 206, 220, 229, 240, 248, 313, 318, 349, 367, 368, 408, 420, 450, 483, 502, 551, 569, 677, 679, 683, 704, 714, 741, 760, 783], "ζ = 1/4*": [19, 24, 41, 42, 48, 74, 74, 86, 92, 98, 126, 128, 139, 142, 171, 171, 188, 201, 221, 232, 240, 244, 308, 322, 350, 361, 381, 407, 425, 447, 483, 498, 551, 568, 677, 679, 684, 703, 715, 740, 763, 780], "ζ = 1/2": [25, 38, 40, 42, 49, 72, 80, 87, 94, 99, 127, 133, 133, 133, 177, 177, 184, 199, 217, 234, 240, 242, 305, 324, 350, 359, 390, 406, 432, 441, 483, 493, 551, 567, 677, 679, 684, 703, 716, 740, 768, 775]}}, "density_of_states": {"bin_width_cm-1": 50, "percent_of_modes": [6, 17, 10, 9, 8, 3, 7, 5, 5, 4, 6, 1, 0, 7, 7, 5, 0]}, "mean_frequency_cm-1": 327, "mean_frequency_by_element_cm-1": {"Ba": 96, "Bi": 108, "Al": 475, "O": 402}, "debye_temperature_of_the_mean_frequency_K": 626, "widest_gap_cm-1": 106, "branch_groups": [{"branches": 10, "range_cm-1": [0, 106], "kinetic_energy_percent": {"Bi": 45, "Ba": 40, "O": 12}}, {"branches": 12, "range_cm-1": [112, 278], "kinetic_energy_percent": {"O": 65, "Ba": 16, "Al": 10}}, {"branches": 2, "range_cm-1": [299, 324], "kinetic_energy_percent": {"O": 65, "Al": 28}}, {"branches": 4, "range_cm-1": [334, 408], "kinetic_energy_percent": {"O": 76, "Al": 22}}, {"branches": 2, "range_cm-1": [420, 465], "kinetic_energy_percent": {"O": 84, "Al": 10}}, {"branches": 4, "range_cm-1": [483, 570], "kinetic_energy_percent": {"O": 87}}, {"branches": 8, "range_cm-1": [676, 827], "kinetic_energy_percent": {"O": 69, "Al": 31}}], "zero_point_energy_meV_per_atom": 60.7, "vibrational_free_energy_meV_per_atom": {"50 K": 60, "100 K": 57, "200 K": 42, "298 K": 20, "600 K": -86, "1000 K": -282}, "vibrational_entropy_J_per_K_mol_atoms": {"50 K": 3.8, "100 K": 9.3, "200 K": 18.4, "298 K": 25.6, "600 K": 40.7, "1000 K": 52.8}, "isochoric_heat_capacity_J_per_K_mol_atoms": {"50 K": 5.7, "100 K": 10.4, "200 K": 16.2, "298 K": 19.5, "600 K": 23.2, "1000 K": 24.3}, "isochoric_specific_heat_at_298_K_J_per_g_K": 0.312, "mean_on_site_force_constant_N_per_m": {"Ba": 93, "Bi": 279, "Al": 447, "O": 196}, "rms_displacement_along_one_axis_at_298_K_Å": {"Ba": 0.107, "Bi": 0.107, "Al": 0.099, "O": 0.129}, "rms_displacement_along_one_axis_at_0_K_Å": {"Ba": 0.04, "Bi": 0.035, "Al": 0.047, "O": 0.065}, "rms_displacement_by_axis_at_298_K_Å": {"Ba": {"a": 0.1, "b": 0.12, "c": 0.094}, "Bi": {"a": 0.104, "b": 0.118, "c": 0.094}, "Al": {"a": 0.097, "b": 0.095, "c": 0.103}, "O": {"a": 0.125, "b": 0.133, "c": 0.131}}}, "ground_state": {"method": "r²SCAN", "program": "dft", "energy_above_hull_meV_per_atom": 86, "magnetic_order": "none"}, "notes_on_the_results": {"notes": ["The zone's boundary is listed only where a wave doubles the cell. The softest mode there has 72% of its kinetic energy on Bi and 20% on O, and moves the atoms mostly along b. O moves furthest.", "The remaining notes are on the crystal's structure and ground state.", "Without spin–orbit coupling, a wide gap in r²SCAN of an oxide of Bi is typically within about 10% of the measured edge of absorption."]}, "run_times": {"this_property": ["r²SCAN single point (14 atoms, 96 k-points): 21 s on 4 vCPUs (AMD EPYC).", "r²SCAN single point, 109 runs: from 6 s (14 atoms, 96 k-points) to 28 s (28 atoms, 48 k-points) on 16 vCPUs, summing to 29 min.", "r²SCAN DFPT permittivity and Born charges with their ground state (14 atoms, 36 k-points, further k-points of its own for the field's response): 15 s on 16 vCPUs (AMD EPYC).", "phonopy, phonon spectrum and thermal properties from given force constants (14 atoms): 8 s on 4 vCPUs (Intel Xeon).", "phonopy, phonon density of states from given force constants (14 atoms): 3 s on 4 vCPUs (Intel Xeon).", "phonopy, phonon dispersion from given force constants (14 atoms): 2 s on 4 vCPUs (Intel Xeon).", "Together these used 7.8 vCPU-hours."]}}